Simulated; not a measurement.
{"formula": "BaNpTcO6", "space_group": "P312", "property": "Mössbauer parameters", "of": {"nucleus": "237Np"}, "method": {"name": "r²SCAN", "program": "dft", "known_error": "In our tests its isomer shifts missed 6 measured ones by 6 mm/s on average, of a range of 92."}, "notes": ["The parameters are for atoms at rest. They are calculated with harder PAW data than usual. Velocities are for the γ ray of 59.54 keV. They are calculated without the U, on the structure and in the magnetic order that r²SCAN+U gave. The coupling is eQVzz, for the ground level's tabulated quadrupole moment Q of +3886 mb (Stone, IAEA, INDC(NDS)-0833, 2021).", "The isomer shift is against NpAl₂, from the density at the nucleus by a straight line that is fitted to the measured shifts of 6 sites. So few sites, of which only one is in a metal, make the known error itself unsure. The one of Np(VI) was missed by 16 mm/s when it was left out of the fit. We haven't compared this nucleus's calculated couplings with measured ones.", "Spin–orbit coupling is left out, which can move the gradients at and beside Np. In our tests it moved some heavy elements' by next to nothing, and Bi's in Bi₂Se₃ by over half.", "The gradients are those of the magnetic state, whose order, uneven filling of the orbitals or slight distortion can give a site a gradient or an asymmetry that the structure's symmetry forbids.", "The remaining notes are on the crystal's structure and ground state.", "The ground state's moments on neptunium are the spins alone, without the orbital moments that spin–orbit coupling brings. The real moments on neptunium, and their order, may be quite different, or they may vanish.", "With spin–orbit coupling a gap in r²SCAN+U is usually too narrow, so it needn't be nearer the real one than the gap without.", "r²SCAN+U can choose the wrong magnetic order, or give one to a crystal that really has none."], "caution": "The crystal's structure or ground state is in some doubt; see the notes after the results.", "values": {"sites": {"Np": {"isomer_shift_mm_per_s": -55, "quadrupole_coupling_mm_per_s": null}}}, "structure": {"cell": {"a": 5.443, "c": 5.774}, "sites": [["Ba", "1a", 0, 0, 0], ["Np", "1d", "1/3", "2/3", 0.5], ["Tc", "1f", "2/3", "1/3", 0.5], ["O", "6l", 0.3759, 0.0101, 0.3087]], "relaxed_in": "r²SCAN+U (U = 1 eV on Np)", "starting_structure": "a calculated one from the Alexandria database"}, "ground_state": {"method": "r²SCAN+U", "program": "dft", "energy_above_hull_meV_per_atom": 104, "magnetic_order": "antiferromagnetic", "kind_of_order_is_decided_in_this_method": false}, "notes_on_the_results": {"notes": ["At Np the calculation gives a quadrupole coupling eQVzz of +59.54 mm/s, from Vzz = +30.4 along c and η = 0, with Vzz in 10²¹ V/m².", "No quadrupole coupling is given as a value, since the f shell may be partly filled, and this calculation can't be relied on for which of its orbitals are filled.", "No hyperfine field is given, since at Np it usually comes mostly from the 5f electrons' orbital moment, which needs spin–orbit coupling.", "The remaining notes are on the crystal's structure and ground state.", "The magnetic order is undecided, since the lowest states are too close to rank with confidence.", "The gap depends on the order: in r²SCAN+U and on the same k-points, another state, with a net moment of 4.0 μB per formula unit, has a gap that is 0.07 eV narrower.", "The electrons with a U may settle in several states, and this is the lowest that a search found in this cell.", "The crystal has moments on Tc, which has no U, and in our tests on such compounds the gap in r²SCAN+U was typically a third of HSE06's."]}, "run_times": {"this_property": ["r²SCAN single point (18 atoms, 48 k-points, spin-polarised): 53 s on 4 vCPUs (Intel Xeon).", "r²SCAN single point (18 atoms, 196 k-points, spin-polarised): 38 s on 16 vCPUs (Intel Xeon).", "r²SCAN single point with electric field gradients (18 atoms, 196 k-points, spin-polarised, 800 eV cutoff): 2.0 min on 16 vCPUs (Intel Xeon).", "Together these used 46 vCPU-minutes."]}}